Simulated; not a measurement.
{"formula": "NbFeCo", "space_group": "Imma", "property": "electric field gradients and quadrupole couplings", "method": {"name": "r²SCAN", "program": "dft", "known_error": "In our tests on 74 crystals, none a known magnet or with a U, 83 quadrupole couplings lay typically 10% from the measured ones, but small ones can be far off, and in four salts with nearly degenerate d orbitals Fe's Mössbauer splittings were mostly 1.6 to 3 times too large."}, "notes": ["The gradients are for atoms at rest. Vzz is the tensor's principal value of largest size. A coupling is the size of eQVzz/h, for the isotope's tabulated quadrupole moment Q (Stone, IAEA, INDC(NDS)-0833, 2021).", "The gradients are those of the magnetic state, whose order, uneven filling of the orbitals or slight distortion can give a site a gradient or an asymmetry that the structure's symmetry forbids. Where it makes a site's atoms differ, the largest is given. An NQR line leaves out the hyperfine field of that order, which would split it.", "The remaining notes are on the crystal's structure and ground state.", "r²SCAN puts the magnetic metals Cr, Fe and Co too low in energy beside many of their compounds, so one that has been made can seem unstable, most of all where that element is among its competing phases.", "r²SCAN can give a metal moments that are too large, or that the real one lacks, and can choose the wrong order."], "caution": "Some of these results are doubtful; see the notes after them.", "structure": {"cell": {"a": 4.889, "b": 4.918, "c": 6.72}, "sites": [["Nb", "4e", 0, 0.25, 0.6291], ["Fe", "4c", 0.25, 0.25, 0.25], ["Co", "4a", 0, 0, 0]], "relaxed_in": "r²SCAN", "starting_structure": "a calculated one from the Alexandria database"}, "values": {"sites": {"Nb": {"Vzz_1e21_V_per_m2": 0.79, "asymmetry": 0.25, "Vzz_axis": "along a", "isotope": "93Nb", "quadrupole_coupling_size_MHz": 6.15, "highest_NQR_line_MHz": 1.02}, "Fe": {"Vzz_1e21_V_per_m2": -2.06, "asymmetry": 0.2}, "Co": {"Vzz_1e21_V_per_m2": -4.0, "asymmetry": 0.94, "isotope": "59Co", "quadrupole_coupling_size_MHz": 40.7, "highest_NQR_line_MHz": 7.89}}}, "ground_state": {"method": "r²SCAN", "program": "dft", "energy_above_hull_meV_per_atom": 93, "magnetic_order": "ferromagnetic"}, "notes_on_the_results": {"notes": ["By Löwdin's projections, Nb's d orbitals hold 4.46 electrons, and dxy + dx²−y² − (dxz + dyz)/2 − dz² is +0.02, with z along the axis of Vzz. These counts move charge from anions to cations, so they compare only between sites with like neighbours, and to about 0.03 electron. A positive imbalance makes Vzz more positive, but uneven p orbitals, which aren't counted, often outweigh it.", "At Fe and Co, a coarser mesh of k-points may change the gradient by up to a quarter, or by 0.04 × 10²¹ V/m² where it is small.", "Where the asymmetry is near 1, Vzz's sign and axis say little."]}, "run_times": {"this_property": ["r²SCAN single point with electric field gradients, 2 runs (6 atoms, spin-polarised): 87 s (13×13×13 k-mesh) and 1.9 min (17×17×17 k-mesh) on 16 vCPUs (AMD EPYC).", "r²SCAN single point (6 atoms, 10×10×10 k-mesh, spin-polarised): 1.8 min on 4 vCPUs (AMD EPYC).", "Together these used 60 vCPU-minutes."]}}